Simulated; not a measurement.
{"formula": "C4H6Cl2N2OV", "space_group": "P-1", "property": "band gap and magnetic moments under pressure", "method": {"name": "r²SCAN+rVV10, from cells of slightly less and more volume with the shape and atoms relaxed, at 0 K", "program": "dft", "known_error": "In our tests of r²SCAN on nine mostly stiff crystals without moments, the gap's dE/d ln V was on average 1.0 eV from the measured one and its dE/dP 7 meV per GPa, though a soft crystal's error per GPa can be many times that, and those tests say nothing of a magnet's slopes."}, "notes": ["Its molecules, chains or layers are only weakly bound to one another, so the modulus, and any slope per GPa, is rough.", "The remaining notes are on the crystal's structure and ground state.", "Without a U, the gap in r²SCAN+rVV10 of a compound with moments on an open d shell can be several times too narrow.", "r²SCAN+rVV10 can choose the wrong magnetic order, or give one to a crystal that really has none."], "caution": "Some of these results are doubtful; see the notes after them.", "structure": {"cell": {"a": 6.653, "b": 7.699, "c": 8.585, "alpha": 87.04, "beta": 70.37, "gamma": 77.51}, "sites": [["V", "2i", 0.1058, 0.0668, 0.1738], ["C", "2i", 0.2333, 0.1492, 0.5859], ["C", "2i", 0.3832, 0.2459, 0.4764], ["C", "2i", 0.3751, 0.3119, 0.9076], ["C", "2i", 0.5077, 0.4172, 0.7917], ["O", "2i", 0.2939, 0.9917, 0.2483], ["N", "2i", 0.1158, 0.0703, 0.6749], ["N", "2i", 0.2667, 0.2285, -0.0006], ["H", "2i", 0.3115, 0.3881, 0.4963], ["H", "2i", 0.4129, 0.2067, 0.3488], ["H", "2i", 0.4028, 0.5125, 0.7381], ["H", "2i", 0.4165, 0.5103, 0.1457], ["H", "2i", 0.3629, 0.6699, 0.3036], ["H", "2i", 0.5383, 0.2157, 0.5001], ["Cl", "2i", 0.0727, 0.679, 0.6564], ["Cl", "2i", 0.2069, 0.8367, 0.967]], "relaxed_in": "r²SCAN+rVV10", "starting_structure": "a measured one from the Crystallography Open Database"}, "values": {"gap_slope_with_pressure_meV_per_GPa": -52.9, "gap_slope_with_log_volume_eV": 0.54, "least_direct_gap_slope_with_log_volume_eV": 0.58, "log_moment_slope_with_log_volume": 0.03, "hydrostatic_bulk_modulus_GPa": 10.2}, "ground_state": {"method": "r²SCAN+rVV10", "program": "dft", "energy_above_hull_meV_per_atom": 262, "band_gap_eV": 2.15, "magnetic_order": "ferromagnetic", "kind_of_order_is_decided_in_this_method": false}, "notes_on_the_results": {"notes": ["With 2% less and more volume (steps of 0.02 in ln V), and the shape and atoms relaxed, in the same magnetic order, the pressure changes by +0.23 and −0.18 GPa, which is a bulk modulus of 10.2 GPa. Each 1% of volume changes a by 0.54%, b by 0.56% and c by 0.15%, and the angles too.", "The r²SCAN+rVV10 gap changes by −12 meV when squeezed and by +9 meV when stretched, so dE/d ln V is 0.54 eV and dE/dP is −52.9 meV per GPa.", "The least direct gap changes by −12 meV when squeezed and by +11 meV when stretched, so its dE/d ln V is 0.58 eV and its dE/dP is −56.7 meV per GPa.", "The integral of the spin density's size, which is 0.09 μB per atom, changes by −0.06% when squeezed and by +0.05% when stretched, so d ln m/d ln V is 0.03. The net moment doesn't change.", "A slope of under 1 eV in the volume is within the method's error, so even its sign is unsure.", "The remaining notes are on the crystal's structure and ground state.", "Its volume ends 8% smaller than in the measured structure from which it began. The calculation leaves out thermal and zero-point expansion.", "The magnetic order is undecided, since the lowest states are too close to rank with confidence."]}, "run_times": {"this_property": ["r²SCAN+rVV10 relaxation in a fixed cell, 11 runs (32 atoms, 96 k-points, spin-polarised): from 21 s (1 step) to 3.5 min (6 steps) on 16 vCPUs, summing to 22 min.", "r²SCAN+rVV10 single point with band energies, 3 runs (32 atoms, 96 k-points, spin-polarised): from 41 s (bands at 77 k-points) to 69 s (bands at 76 k-points) on 16 vCPUs, summing to 2.5 min.", "Together these used 6.6 vCPU-hours."]}}